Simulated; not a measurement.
{"formula": "Hf2Co2Cu", "space_group": "Immm", "property": "magnetic ordering temperature, exchange couplings and magnons", "method": {"name": "r²SCAN linear response, with a classical Monte Carlo", "program": "The DFT code and UppASD 6.0.2"}, "notes": ["The spins are turned slightly, with all the electrons free to relax, and the energy is mapped on E = −Σ J e·e over pairs of unit vectors, so a positive J favours parallel spins.", "The Curie–Weiss temperature is much rougher than an ordering temperature, and can have the wrong sign where couplings compete.", "A coupling's neighbours are the number of such pairs that an atom of its first site has, on average.", "The values leave out spin–orbit coupling.", "The remaining notes are on the crystal's structure and ground state.", "r²SCAN puts the magnetic metals Cr, Fe and Co too low in energy beside many of their compounds, so one that has been made can seem unstable, most of all where that element is among its competing phases.", "r²SCAN can give a metal moments that are too large, or that the real one lacks, and can choose the wrong order."], "caution": "Some of these results are doubtful; see the notes after them.", "values": {"neel_temperature_K": 145, "mean_field_temperature_K": 344, "curie_weiss_temperature_K": 296, "model_keeps_the_order": true, "magnon_bandwidth_meV": 449, "fastest_magnon_speed_km_per_s": 21, "mean_spins_by_hirshfeld_partitioning_μB": {"Co": 0.74}, "chief_couplings": [{"pair": "Co–Co", "distance_Å": 2.2, "neighbours": 1, "spins": "parallel", "J_meV": 59.1}, {"pair": "Co–Co", "distance_Å": 2.88, "neighbours": 1, "spins": "parallel", "J_meV": 10.4}, {"pair": "Co–Co", "distance_Å": 4.03, "neighbours": 2, "spins": "parallel", "J_meV": 4.6}, {"pair": "Co–Co", "distance_Å": 4.21, "neighbours": 4, "spins": "opposed", "J_meV": -2.1}, {"pair": "Co–Co", "distance_Å": 4.9, "neighbours": 8, "spins": "opposed", "J_meV": 1.1}, {"pair": "Co–Co", "distance_Å": 4.95, "neighbours": 2, "spins": "parallel", "J_meV": 3.2}]}, "structure": {"cell": {"a": 4.028, "b": 5.079, "c": 7.352}, "sites": [["Hf", "4i", 0, 0, 0.2896], ["Co", "4g", 0, 0.2836, 0], ["Cu", "2b", 0, 0.5, 0.5]], "relaxed_in": "r²SCAN", "starting_structure": "a calculated one from the Alexandria database"}, "ground_state": {"method": "r²SCAN", "program": "dft", "energy_above_hull_meV_per_atom": 118, "magnetic_order": "antiferromagnetic"}, "notes_on_the_results": {"notes": ["In this calculation it is a metal. The spins of Co are given the atoms' own moments, by Hirshfeld's partitioning, since the DFT code's figure for the moment that turns with each is much smaller, or of the other sign. The magnons depend on that choice, and are rough.", "All of one atom's couplings add up to: Co +88.9 meV. In such a sum each counts as positive where it favours this order. The model fades them out between 12 and 24 Å, and each sum is of the faded ones, though the chief couplings are given whole. In the model, parallel spins lie 6.2 meV per spin above this order, with the structure held.", "In the model this order is stable against every small turn, so no spiral, canting or other order lies lower.", "Moments this small change their size as they turn, which the model leaves out, so the temperatures may be wrong by a factor of two or more.", "The magnons are from linear spin-wave theory without anisotropy. The long waves' speed in the slowest direction couldn't be settled. The higher magnons would be broadened by the electrons' spin flips. The model holds these small moments at a fixed size, so its magnons may be far off.", "The response is on a k-mesh of 576 points, with a smearing of 0.1 eV.", "A metal's distant couplings converge slowly. In our test on 142 metals of up to 16 atoms, by the force theorem, a k-mesh 1.5 times as fine, with the couplings faded out by 36 Å, changed the mean-field temperature by a median 1%. It changed those stiffnesses and magnon speeds that we would give as values by a median 3%, and one in ten by over 14%, and it reversed the order's stability against small turns in 9 of the metals."]}, "run_times": {"this_property": ["r²SCAN single point (10 atoms, 108 k-points, spin-polarised, light settings): 15 s on 4 vCPUs (AMD EPYC).", "r²SCAN single point with exchange couplings (10 atoms, 576 k-points, spin-polarised): 6.7 min on 16 vCPUs (Intel Xeon).", "UppASD, classical Heisenberg Monte Carlo temperature scan with the model's ground state and spin waves (4 spins and 3,096 couplings per cell, supercells of some thousands of spins): 5.8 min on 4 vCPUs (AMD EPYC).", "Together these used 2.2 vCPU-hours."]}}